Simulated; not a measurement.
{"formula": "Rb3SiF7", "space_group": "P4/mbm", "property": "Bader charges", "method": {"name": "r²SCAN, with Bader's analysis of the density", "program": "our DFT code", "known_error": "In our tests on over 100 crystals, our DFT code's and VASP's mean charges of an element differed by 0.01 e in the median, and by about 0.3 e at most, in perchlorates, where our DFT code's match a calculation with all the electrons."}, "notes": ["A Bader charge is not an oxidation state: in a salt it's usually smaller, and in an alloy it also counts how the atoms share the space.", "Our own script averages the atoms' charges, and gives any maximum of the density on a bond between two like atoms of a non-metal or metalloid to those atoms.", "The remaining notes are on the crystal's structure and ground state.", "The gap of a halide in r²SCAN is typically 25 to 35% too narrow, by our tests."], "structure": {"cell": {"a": 7.882, "c": 5.816}, "sites": [["Rb", "2a", 0, 0, 0], ["Rb", "4h", 0.1926, 0.6926, 0.5], ["Si", "2d", 0, 0.5, 0], ["F", "2b", 0, 0, 0.5], ["F", "4g", 0.1519, 0.6519, 0], ["F", "8k", 0.3929, 0.8929, 0.2076]], "relaxed_in": "r²SCAN", "starting_structure": "a measured one from the Crystallography Open Database"}, "values": {"mean_charges_e": {"Rb": 0.92, "Si": 3.41, "F": -0.88}, "mean_basin_volumes_Å3": {"Rb": 24.9, "Si": 2.3, "F": 14.8}}, "ground_state": {"method": "r²SCAN", "program": "our DFT code", "energy_above_hull_meV_per_atom": 0, "magnetic_order": "none"}, "run_times": {"this_property": ["Our DFT code, r²SCAN single point with Bader charges (22 atoms, 175 k-points): 26 s on 4 vCPUs (AMD EPYC)."]}}